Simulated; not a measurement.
{"formula": "LaNbMnGe2", "space_group": "I-4m2", "property": "plasma frequency and Fermi velocity", "method": {"name": "r²SCAN", "program": "The DFT code and BoltzTraP2 26.3.1", "known_error": "In our tests on 28 metals, its plasma frequencies missed the measured ones by 13% in the median and were mostly too high, most of all in the magnets Fe and FeSn, at 1.7 and 2.6 times the measured."}, "notes": ["BoltzTraP2 interpolated the bands from 187 irreducible k-points. The sums over the Fermi surface are at 300 K, without spin–orbit coupling. The plasma frequency is Drude's, unscreened. All electrons are taken to have one mean free path λ, which isn't calculated. Correlations that make electrons heavier are left out.", "These are the figures of the magnetic order that is given, and can change much with that order.", "The remaining notes are on the crystal's structure and ground state.", "r²SCAN can give a metal moments that are too large, or that the real one lacks, and can choose the wrong order."], "structure": {"cell": {"a": 4.143, "c": 11.917}, "sites": [["La", "2a", 0, 0, 0], ["Nb", "2c", 0, 0.5, 0.25], ["Mn", "2d", 0, 0.5, 0.75], ["Ge", "4e", 0, 0, 0.3857]], "relaxed_in": "r²SCAN", "starting_structure": "a calculated one from the Alexandria database"}, "values": {"plasma_frequency_eV": 2.13, "rms_fermi_velocity_1e5_m_per_s": 2.62, "resistivity_times_mean_free_path_1e-16_ohm_m2": 31.1, "lowest_plasma_frequency_eV": 2.02, "highest_plasma_frequency_eV": 2.18, "resistivity_times_mean_free_path_along_best_axis_1e-16_ohm_m2": 31.0, "resistivity_times_mean_free_path_along_worst_axis_1e-16_ohm_m2": 31.2, "spin_polarisation_of_current_percent": -31}, "ground_state": {"method": "r²SCAN", "program": "dft", "energy_above_hull_meV_per_atom": 83, "magnetic_order": "ferromagnetic"}, "notes_on_the_results": {"notes": ["The plasma frequency is 2.18 eV in the ab plane and 2.02 along c, with a root mean square of 2.13.", "The resistivity times λ is 31.0 × 10⁻¹⁶ Ω m² in the ab plane and 31.2 along c, with a harmonic mean of 31.1.", "The mean plasma frequency is 1.25 eV for the majority spin and 1.73 eV for the minority spin, which add in squares. In these sums the two spins have 0.25 and 0.27 states per eV and atom, with root-mean-square velocities of 2.21 and 2.95 × 10⁵ m/s. With one relaxation time, the current's spin polarisation is 31%, in favour of the minority spin."]}, "run_times": {"this_property": ["r²SCAN single point with band energies (5 atoms, 1,152 k-points, bands at 87 k-points, spin-polarised): 24 s on 4 vCPUs (AMD EPYC).", "r²SCAN single point with band energies, 2 runs (5 atoms, 1,152 k-points, spin-polarised): 25 s (bands at 187 k-points) and 38 s (bands at 320 k-points) on 16 vCPUs (Intel Xeon).", "BoltzTraP2, band interpolation and Boltzmann transport, 2 runs (5 atoms, 8 bands): 3 s (87 irreducible k-points) and 3 s (187 irreducible k-points) on 4 vCPUs (AMD EPYC).", "Together these used 19 vCPU-minutes."]}}